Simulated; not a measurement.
{"formula": "Co2Pd2O7", "space_group": "Fd-3m", "property": "plasma frequency and Fermi velocity", "method": {"name": "r²SCAN+U (U = 2.3 eV on Co)", "program": "The DFT code and BoltzTraP2 26.3.1", "known_error": "In our tests on 28 metals, its plasma frequencies missed the measured ones by 13% in the median and were mostly too high, most of all in the magnets Fe and FeSn, at 1.7 and 2.6 times the measured."}, "notes": ["BoltzTraP2 interpolated the bands from 45 irreducible k-points. The sums over the Fermi surface are at 300 K, without spin–orbit coupling. The plasma frequency is Drude's, unscreened. All electrons are taken to have one mean free path λ, which isn't calculated. Correlations that make electrons heavier are left out.", "These figures depend on the U, and this method can leave a real Mott insulator metallic.", "These are the figures of the magnetic order that is given, and can change much with that order.", "The remaining notes are on the crystal's structure and ground state.", "r²SCAN+U can choose the wrong magnetic order, or give one to a crystal that really has none."], "caution": "The crystal's structure or ground state is in some doubt; see the notes after the results.", "structure": {"origin_choice": 2, "cell": {"a": 9.625}, "sites": [["Co", "16c", 0, 0, 0], ["Pd", "16d", 0.5, 0.5, 0.5], ["O", "8a", 0.125, 0.125, 0.125], ["O", "48f", 0.3997, 0.125, 0.125]], "relaxed_in": "r²SCAN+U (U = 2.3 eV on Co)", "starting_structure": "a calculated one from the Alexandria database"}, "values": {"plasma_frequency_eV": 1.86, "rms_fermi_velocity_1e5_m_per_s": 1.96, "resistivity_times_mean_free_path_1e-16_ohm_m2": 30.2, "spin_polarisation_of_current_percent": 100}, "ground_state": {"method": "r²SCAN+U", "program": "dft", "energy_above_hull_meV_per_atom": 136, "magnetic_order": "ferromagnetic"}, "notes_on_the_results": {"notes": ["The mean plasma frequency is 1.86 eV for the majority spin and 0.00 eV for the minority spin, which add in squares. In these sums the two spins have 0.35 and 0.00 states per eV and atom. With one relaxation time, the current's spin polarisation is 100%, in favour of the majority spin.", "The remaining notes are on the crystal's structure and ground state.", "The Co ions lie on a symmetry axis and, by a rough count from the net moment, may have their d level partly filled, and no run started from a Jahn–Teller distortion that alternates from ion to ion. So r²SCAN+U could have missed a gap that needs such a distortion, or an order of the orbitals or charges.", "The crystal comes out as a metal with its U, which suits insulators: a U favours moments, and an order of charges or orbitals that would open a gap can be missed."]}, "run_times": {"this_property": ["r²SCAN+U single point with band energies, 3 runs (22 atoms, 8×8×8 k-mesh, spin-polarised): from 13 s (bands at 20 k-points) to 44 s (bands at 320 k-points) on 16 vCPUs (AMD EPYC), summing to 76 s.", "BoltzTraP2, band interpolation and Boltzmann transport, 2 runs (22 atoms, 9 bands): 4 s (20 irreducible k-points) and 5 s (45 irreducible k-points) on 4 vCPUs.", "Together these used 21 vCPU-minutes."]}}